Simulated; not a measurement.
{"formula": "Ti2Sn", "space_group": "I4/mmm", "property": "optical response and colour of a metal", "method": {"name": "r²SCAN", "program": "dft", "known_error": "In our tests on 21 metals, its reflectance near 633 nm missed the measured one by 4 percentage points in the median, but by 19 to 28 in copper, TiN and AuAl₂, and in an earlier test by 38 in VN."}, "notes": ["The spectrum is that of independent particles, without local fields or spin–orbit coupling. The free electrons' damping isn't calculated, but taken as 0.1 eV. The transitions between bands are smeared by 0.1 eV, and their lifetimes, which would smooth peaks and dips, are left out.", "A reflectance is a flat surface's at normal incidence, and the colour is that of its mirror reflection in daylight. They and ε are means over polarisations. The film is free-standing and has that mean ε, and the sunlight is AM1.5G. The sphere is far smaller than the wavelength, and a value for a range is a mean over photon energy. The dip is the lowest clear local minimum from 390 to 750 nm, and its place is only rough.", "These are the figures of the magnetic order that is given, and can change much with that order. The plasma energy and colour can be far off if the moments are false. Its magnetic order, with its orbitals, has less symmetry than the structure, and so adds to any difference between polarisations. Domains, or warmth, would average that part out.", "The lowest plasmon is taken as the first energy at which ε₁ rises through zero with an ε₂ under 2, or under 5 if that zero is sharp. The strongest peak of energy loss can lie far higher. Over 8 eV ε₁ often grazes zero, so the plasmon can be many eV wide, and another zero could have counted. Its energy hasn't been tested against measurement."], "caution": "The crystal's structure or ground state is in some doubt; see the notes after the results.", "structure": {"cell": {"a": 3.47, "c": 9.144}, "sites": [["Ti", "4e", 0, 0, 0.3288], ["Sn", "2a", 0, 0, 0]], "relaxed_in": "r²SCAN", "starting_structure": "a calculated one from the Alexandria database"}, "values": {"unscreened_plasma_energy_of_free_electrons_eV": 2.38, "polarisation_of_plasmon_and_onset": "along c", "lowest_plasmon_eV": 16.88, "interband_onset_eV": null, "reflectance_percent": {"450 nm": 48, "550 nm": 51, "633 nm": 53, "650 nm": 54}, "permittivity_at_633_nm": {"ε1": 1.6, "ε2": 22}, "dip_in_reflectance": {"wavelength_nm": 390, "reflectance_percent": 45}, "interband_ε2": {"0.5 eV": 35, "0.75 eV": 37, "1 eV": 45, "1.25 eV": 35, "1.5 eV": 28, "2 eV": 21, "3 eV": 15, "5 eV": 10}, "colour_CIELAB": {"L*": 77, "a*": 1, "b*": 3, "C*": 3}, "sunlight_absorbed_by_an_opaque_piece_percent": 45, "daylight_through_a_10_nm_film_percent": 24, "width_of_hyperbolic_range_eV": null, "absorption_of_a_small_sphere_in_water_um2_per_um3": {"400 to 700 nm": 14, "700 to 1350 nm": 4.3}, "mean_interband_ε2_from_800_to_2500_nm": 37}, "ground_state": {"method": "r²SCAN", "program": "dft", "energy_above_hull_meV_per_atom": 45, "magnetic_order": "antiferromagnetic"}, "notes_on_the_results": {"notes": ["The free electrons' plasma energy is 2.38 eV (2.3 across c and 2.5 along c). The plasmon is given for light polarised along c, where the crystal conducts best. That polarisation's ε₁ first rises through zero at 0.33 eV, but with an ε₂ of 59 that is too damped to count as a plasmon. The lowest zero that is sharp, or has little loss, is the plasmon at 16.88 eV.", "Up to 8 eV, the mean ε₂ of the transitions between bands has local peaks of 45 at 1.0 eV and 12 at 5.4 eV. For light polarised along c, the ε₂ of the transitions between bands is already over 1 at 0.3 eV, the lowest energy that is looked at, so no onset is given. A clear window, in which it stays under 1 just above the plasmon, is looked for only where the plasmon lies under 5 eV.", "At 633 nm, depending on the polarisation, it reflects 56% across c and 49% along c, a contrast of 7 points.", "The absorption of a small sphere of it in water has no strong, clear peak between 0.5 and 5 eV, but rises to 46 μm² per μm³ by 5 eV. The sphere's plasmon needs ε₁ near −3.5 and a small ε₂.", "From 6.19 eV to 6.83 eV, ε₁ is negative for one polarisation and positive for another, and that is the widest of several such stretches. But to count as hyperbolic it has to be larger in size than ε₂ in both, and no such range is 0.05 eV wide. Within that stretch it comes nearest at 6.40 eV, where ε is −5.6 + 6.3i across c and 1.8 + 6.2i along c.", "The order of its spins splits polarisations that the structure makes alike, so its contrast between polarisations and any hyperbolic range may owe something to that order, and aren't given as values.", "The remaining notes are on the crystal's structure and ground state.", "The crystal lies 45 meV per atom above another structure of this formula, a measured one (COD 1527932) in space group P6_3/mmc.", "DFT often gives a metal weak moments that the real one lacks, so this one's may not be real.", "In its magnetic order, a distortion strains the crystal by up to 0.8%, which is averaged out in the structure that is given."]}, "run_times": {"this_property": ["r²SCAN single point with independent-particle optics (6 atoms, 2,000 k-points, 1,000-point k-mesh for the optics, 92 bands, k·p interpolation between the k-points, spin-polarised): 99 s on 16 vCPUs (Intel Xeon)."]}}